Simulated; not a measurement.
{"formula": "MoSi2", "space_group": "P6_222", "property": "core-level shift in X-ray photoemission", "of": {"line": "Si 2p", "reference": "silicon, in space group 227"}, "method": {"name": "r²SCAN without spin–orbit coupling, with a core electron taken out of one atom in a supercell of 72 atoms, and the valence electrons relaxed (ΔSCF). Our own script subtracts the reference crystal's result", "program": "VASP 6.6.1, with our DFT code and pydefect 0.10.1 for a charged supercell's images", "known_error": "In our tests on 31 lines of mostly covalent crystals with a gap and no oxygen or halogen, it missed the measured shifts by 0.3 eV on average, usually too high, and by about 0.9 in diamond, AlN and ZnS, while in ionic oxides most shifts were about 1 eV too high."}, "notes": ["The hole leaves the supercell charged. The screening part includes a correction of +0.07 eV for its periodic images, with the electrons' permittivity of 23.7 to 26.5 that our DFT code gives in r²SCAN.", "Counted from the valence band's top, as the known error's measurements of such crystals are too, a shift tells as much of that top as of the atom's charge. Counted from the Fermi level, as most spectra are, the line would lie higher by up to that top's real distance from the conduction band. The top is r²SCAN's, whose error differs between kinds of state, so a small shift between two crystals with unlike tops may be the functional's.", "The reference is counted from its valence band's top, so the shift is higher than it would be from its Fermi level, by up to its gap. The reference's hole is corrected for its periodic images, and that is subtracted with it.", "A positive shift is a higher binding energy than the reference's. The initial-state part is from the level's depth in the ground state, and the screening part is positive where the hole is screened less well than in the reference. Satellites, vibrations and surfaces are left out.", "The level's depth is from the crystal's own cell, and the screening part from two runs of the supercell with the same settings, with the hole and without. There the hole's atom is a species of its own, and the others may have softer PAW files.", "The reference was calculated at its measured structure.", "The remaining notes are on the crystal's structure and ground state.", "A real form can lie above another if it is made at high pressure or temperature. DFT can also misrank two forms, as r²SCAN puts rutile above anatase, and hcp Co above bcc.", "In an intermetallic compound, boride, carbide or silicide of a transition metal, the gap in r²SCAN can be too wide as well as too narrow."], "structure": {"cell": {"a": 4.584, "c": 6.576}, "sites": [["Mo", "3c", 0.5, 0, 0], ["Si", "6i", 0.1639, 0.3278, 0]], "relaxed_in": "r²SCAN", "starting_structure": "a calculated one from the Materials Project"}, "values": {"binding_energy_from_the_valence_band_top_eV": 100.11, "binding_energy_shift_eV": 1.32, "initial_state_part_eV": 1.47, "screening_part_eV": -0.16, "counted_from": "the valence band's top", "reference_counted_from": "the valence band's top"}, "ground_state": {"method": "r²SCAN", "program": "our DFT code", "energy_above_hull_meV_per_atom": 30, "magnetic_order": "none"}, "notes_on_the_results": {"notes": ["The remaining notes are on the crystal's structure and ground state.", "The crystal lies 30 meV per atom above another structure of this formula, a measured one (COD 1010282) in space group I4/mmm."]}, "run_times": {"this_property": ["Our DFT code, r²SCAN DFPT permittivity and Born charges with their ground state (9 atoms, 384 k-points, 1,152-point k-mesh for the density and further k-points of its own for the field's response): 35 s on 16 vCPUs (AMD EPYC).", "Our DFT code, r²SCAN DFPT permittivity and Born charges with their ground state (2 atoms, 9×9×9 k-mesh, further k-points of its own for the field's response): 3 s on 4 vCPUs (AMD EPYC).", "pydefect, image-charge correction, 2 runs: 2 s each on 4 vCPUs (AMD EPYC).", "Its runs, timed or not, include those on its reference."]}}